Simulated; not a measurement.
{"property": "how strain changes a point defect's energies", "host": "fcc Rh", "formula": "Rh", "defect": "Ga on a site of Rh", "symbol": "Ga_Rh", "method": "Plane-wave PAW DFT, in a supercell of 108 sites with 6×6×6 k-points, Methfessel–Paxton smearing of 0.2 eV and the defect's own symmetry, at 0 K and without vibrations, dispersion or spin–orbit coupling. It started on that site and was rattled and relaxed, and no other site was searched. PBEsol relaxed the atoms to 0.005 eV/Å without strain, and to 0.01 at each strain of the series. r²SCAN and RPBE each moved the atoms again, without strain. Each method has its own lattice and elastic constants, and its cutoff's middle is 390 eV in PBEsol, 450 eV in r²SCAN and 390 eV in RPBE. Each relaxed cell was searched for lower electronic states of that symmetry. A strained one starts from the unstrained structure and magnetic order, so another form may come lower under strain. Dipoles come from the stress less the perfect supercell's, averaged over the defect's own symmetry.", "known_error": "On about 4×4×4 k-points the main method (PBEsol, or RPBE in Fe, Co and Ni) missed 63 measured volumes of solutes and vacancies in elemental metals by just over 25% of their mean size on average, with every clear sign right, which narrowly fails a mark that was set beforehand. It was worst in iron and for both vacancies that were checked, whose contractions came out about twice the measured ones. No compound was checked. The series' departures from straight lines depend on the k-mesh, and are unsure.", "definitions": "Strain and stress are positive in tension. The conventional cell's a lies along x and its b in the plane of x and y, and tensors are listed as xx, yy, zz, yz, xz and xy. The elastic dipole is minus the formation energy's slope in the strain, with the atoms' chemical potentials fixed. The relaxation volume is that energy's slope in the pressure, where 1 Å³ is 6.24 meV/GPa. It's the crystal's change of volume at a fixed number of sites. An atom's listed neighbours are only its nearest, and may leave out bonds that are over about a tenth longer. Under biaxial strain the crystal is a film on the named plane with a free face, and under uniaxial stress a bar along the named direction with free sides, both by linear elasticity.", "notes": [], "host_crystal": {"space_group": "Fm-3m", "a_b_c_Å": {"PBEsol": [3.78, 3.78, 3.78], "r²SCAN": [3.8, 3.8, 3.8], "RPBE": [3.853, 3.853, 3.853]}, "volume_per_atom_Å3": {"PBEsol": 13.5, "r²SCAN": 13.72, "RPBE": 14.3}, "bulk_modulus_GPa": {"PBEsol": 296, "r²SCAN": 282, "RPBE": 239}, "elastic_constants_in_PBEsol_GPa": {"C11": 473, "C12": 208, "C44": 214}}, "structure_in_PBEsol": {"point_group_within_0.04_Å": "m-3m", "in_words": "One Ga has 12 Rh at 2.67 Å, and lies on a site of Rh, which in the perfect crystal has 12 neighbours at a mean 2.67 Å.", "nearest_atoms_Å": ["Ga 0.00 0.00 0.00", "Rh 1.89 1.89 0.00", "Rh 1.89 0.00 1.89", "Rh 1.89 0.00 -1.89", "Rh -1.89 1.89 0.00", "Rh -1.89 -1.89 0.00", "Rh 0.00 -1.89 -1.89", "Rh -1.89 0.00 1.89", "Rh 0.00 1.89 1.89", "Rh 0.00 -1.89 1.89", "Rh 1.89 -1.89 0.00", "Rh -1.89 0.00 -1.89", "Rh 0.00 1.89 -1.89"]}, "Bader_charges_and_volumes_in_PBEsol": "Ga +0.67 e and 10.6 Å³", "elastic_dipole_eV": {"PBEsol": [0.6, 0.6, 0.6, 0.0, 0.0, 0.0], "r²SCAN": [0.4, 0.4, 0.4, 0.0, 0.0, 0.0], "RPBE": [0.7, 0.7, 0.7, 0.0, 0.0, 0.0]}, "relaxation_volume_Å3": {"PBEsol": 0.3, "r²SCAN": 0.2, "RPBE": 0.5}, "slopes_of_the_formation_energy": {"meV_per_%_of_biaxial_strain": {"(1 1 1)": {"PBEsol": -9, "r²SCAN": -5, "RPBE": -11}}, "meV_per_%_of_strain_under_uniaxial_stress": {"[1 0 0]": {"PBEsol": -2, "r²SCAN": -1, "RPBE": -3}}}, "agreement_of_the_methods": "Each of the defect's volumes and slopes has 3 methods. Of the 1 that aren't close to zero, they agree on every sign, and their range is a median 51% of the largest size.", "series_in_PBEsol": {"hydrostatic_pressure": {"volume_change_%": [-1.5, 0.0, 1.5], "pressure_GPa": [4.63, 0.0, -4.26], "defect": {"change_in_formation_energy_meV": [8, 0, -11], "mean_distance_from_Ga_to_its_12_nearest_Rh_Å": [2.661, 2.675, 2.69]}}, "biaxial_strain_on_(1 1 1)": {"strain_%": [-2.0, -1.0, 0.0, 1.0, 2.0], "stress_GPa": [-14.8, -6.96, 0.0, 6.14, 11.53], "volume_change_per_unit_strain": 1.47, "defect": {"change_in_formation_energy_meV": [-9, 2, 0, -16, -44], "mean_distance_from_Ga_to_its_12_nearest_Rh_Å": [2.647, 2.661, 2.675, 2.69, 2.705]}}, "uniaxial_stress_along_[1 0 0]": {"strain_%": [-1.0, 0.0, 1.0], "stress_GPa": [-3.49, 0.0, 3.43], "volume_change_per_unit_strain": 0.39, "defect": {"change_in_formation_energy_meV": [-1, 0, -6], "mean_distance_from_Ga_to_its_12_nearest_Rh_Å": [2.671, 2.675, 2.679]}}}, "run_times": ["PBEsol relaxation, in the DFT code (108 atoms): 42 s on 32 vCPUs (Intel Xeon).", "PBEsol relaxation and search for lower states of the perfect supercell, in the DFT code (108 atoms): 90 s on 32 vCPUs (AMD EPYC).", "PBEsol relaxation and search for lower states, in the DFT code (108 atoms): 789 s on 32 vCPUs (Intel Xeon).", "PBEsol relaxations and searches for lower states under strain of the perfect supercell, in the DFT code, 3 runs (108 atoms): 235 to 547 s each on 32 vCPUs (AMD EPYC).", "PBEsol relaxations and searches for lower states under strain, in the DFT code, 3 runs (108 atoms): 558 to 1,218 s each on 32 vCPUs (Intel Xeon).", "r²SCAN relaxation and search for lower states of the perfect supercell, in the DFT code (108 atoms): 166 s on 32 vCPUs (AMD EPYC).", "r²SCAN relaxation and search for lower states, in the DFT code (108 atoms): 339 s on 32 vCPUs (AMD EPYC).", "RPBE relaxation and search for lower states of the perfect supercell, in the DFT code (108 atoms): 82 s on 32 vCPUs (AMD EPYC).", "RPBE relaxation and search for lower states, in the DFT code (108 atoms): 411 s on 32 vCPUs (Intel Xeon)."]}